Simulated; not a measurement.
{"series": "Single H atoms in oxygen vacancies in amorphous In–Ga–Zn oxides with In:Ga = 3:1", "what_changes": "Zn's share of the cations, and the rate of cooling where the members' names differ in it", "about": "These values are gathered from the members' own records, and the series may have further members that aren't given here. A pair of members is compared in the methods that have both. The methods disagree on it if two put it in opposite orders, each by more than any stated margin, and it's otherwise too close to tell if one is within that margin. Signs are counted likewise. A percentage is null where the mean size is within the margin. Agreement between methods doesn't show that they're right.", "quantities": [{"quantity": "the share of sites that aren't at charge +1 with the Fermi level at the conduction edge, before any hop, in %", "methods_and_checks": ["Plane-wave PAW DFT, in periodic amorphous cells of about 72 metal atoms that a learned potential quenched and r²SCAN relaxed. r²SCAN found the structures, and the hybrids are single points there. DD-PBE0 has 1/ε∞ of exact exchange, and HISS is a double range-separated hybrid. \"HSE06, relaxed\" is no single point, but has each structure converged again in HSE06. At each charge DFT relaxed starting structures about the site, and for a full shell that stayed there a learned potential proposed more. The lowest form at the site was taken, which needn't be the lowest in the cell. Where hops were searched, it then settled, step by step, into any lower minimum that it reaches with its electrons kept, either over less than 0.2 eV or, if that minimum is no hop away, by a way no higher than its lowest hop. Values are for the settled form unless they say otherwise. Only forms with the H on metal were searched, and a hydroxyl beside trapped electrons may lie lower. Further electrons count as the defect's if a metal within 4.2 Å of the H has a good share of them, so their trap may be a new bond beside it. Some starts at −1 moved metals or an O by 1 to 3 Å to make room for one, and how fast such a form arises is unknown. The learned potential followed up only the first round of those starts, and only where that gave a new or lower form. A formation energy has the Fermi level at the conduction edge, counts O from ½O₂ and H from ½H₂ at rest, and has Kumagai and Oba's correction for a charge's images. A level (q/q′) is the Fermi level at which those charges tie. Levels are counted from the same method's conduction edge in the perfect cell, with its atoms at rest, so a negative one is in the gap and a positive one in the band. A site that traps nothing in r²SCAN counts as a donor in the hybrids too, in which no search was made. From each method's conduction edge, 29 levels lay on average 0.57 eV higher in r²SCAN than in the RPA with G₀W₀'s edge, and 0.40 higher in HSE06 (19 and 14% of G₀W₀'s gap). DD-PBE0's and HISS's differed from the RPA's by 2 and 5% of it (root mean squares), though their gaps are 17% wider. In a larger sample r²SCAN's offset from the RPA was about 60% greater in Ga₂O₃ than in In-rich films, and HSE06's 35% (from seven and eight levels), so both probably understate a fall in levels with Ga. Shallow forms may ionise in a larger cell, and are commonest in films with little Ga. We found no measured thermodynamic level or formation energy of this defect in an amorphous film, so those and their trends with composition are unchecked. In crystalline ZnO, r²SCAN makes H on an O site a shallow donor, as is observed. Five of hydrogen's harmonic wavenumbers in crystalline ZnO and In₂O₃ were 5.3% from measured ones in r²SCAN (root mean square, with the stretches' anharmonicity taken out), which just misses our bar of 5%. This defect's two were 8% low and 5% high. HSE06's gap of amorphous InGaZnO₄ is 21% under measured ones, and DD-PBE0's and HISS's are 8 to 9% over."], "members": [{"member": "In:Ga:Zn = 3:1:0, cooled at 10 K/ps", "note": "Of 24 sites.", "r²SCAN": 0.0, "HSE06": 0.0, "DD-PBE0": 0.0, "HISS": 4.0}, {"member": "In:Ga:Zn = 3:1:1, cooled at 10 K/ps", "note": "Of 24 sites.", "r²SCAN": 0.0, "HSE06": 0.0, "DD-PBE0": 0.0, "HISS": 0.0}, {"member": "In:Ga:Zn = 3:1:2, cooled at 10 K/ps", "note": "Of 21 sites.", "r²SCAN": 0.0, "HSE06": 0.0, "DD-PBE0": 0.0, "HISS": 0.0}], "agreement": {"margin": 15.0, "all methods": {"on_each_member's_sign": {"agree": 0, "disagree": 0, "too_close_to_tell": 3}, "on_each_pair's_order": {"agree": 0, "disagree": 0, "too_close_to_tell": 3}}, "HSE06 against r²SCAN": {"on_each_member's_sign": {"agree": 0, "disagree": 0, "too_close_to_tell": 3}, "on_each_pair's_order": {"agree": 0, "disagree": 0, "too_close_to_tell": 3}, "mean_difference": 0.0, "mean_absolute_difference_as_percent_of_the_mean_size": null, "mean_absolute_difference_in_changes_between_members_as_percent_of_their_mean_size": null}, "DD-PBE0 against r²SCAN": {"on_each_member's_sign": {"agree": 0, "disagree": 0, "too_close_to_tell": 3}, "on_each_pair's_order": {"agree": 0, "disagree": 0, "too_close_to_tell": 3}, "mean_difference": 0.0, "mean_absolute_difference_as_percent_of_the_mean_size": null, "mean_absolute_difference_in_changes_between_members_as_percent_of_their_mean_size": null}, "HISS against r²SCAN": {"on_each_member's_sign": {"agree": 0, "disagree": 0, "too_close_to_tell": 3}, "on_each_pair's_order": {"agree": 0, "disagree": 0, "too_close_to_tell": 3}, "mean_difference": 1.33, "mean_absolute_difference_as_percent_of_the_mean_size": null, "mean_absolute_difference_in_changes_between_members_as_percent_of_their_mean_size": null}}}, {"quantity": "the mean over sites of the level (+1/−1) from the conduction edge, in eV", "methods_and_checks": ["Plane-wave PAW DFT, in periodic amorphous cells of about 72 metal atoms that a learned potential quenched and r²SCAN relaxed. r²SCAN found the structures, and the hybrids are single points there. DD-PBE0 has 1/ε∞ of exact exchange, and HISS is a double range-separated hybrid. \"HSE06, relaxed\" is no single point, but has each structure converged again in HSE06. At each charge DFT relaxed starting structures about the site, and for a full shell that stayed there a learned potential proposed more. The lowest form at the site was taken, which needn't be the lowest in the cell. Where hops were searched, it then settled, step by step, into any lower minimum that it reaches with its electrons kept, either over less than 0.2 eV or, if that minimum is no hop away, by a way no higher than its lowest hop. Values are for the settled form unless they say otherwise. Only forms with the H on metal were searched, and a hydroxyl beside trapped electrons may lie lower. Further electrons count as the defect's if a metal within 4.2 Å of the H has a good share of them, so their trap may be a new bond beside it. Some starts at −1 moved metals or an O by 1 to 3 Å to make room for one, and how fast such a form arises is unknown. The learned potential followed up only the first round of those starts, and only where that gave a new or lower form. A formation energy has the Fermi level at the conduction edge, counts O from ½O₂ and H from ½H₂ at rest, and has Kumagai and Oba's correction for a charge's images. A level (q/q′) is the Fermi level at which those charges tie. Levels are counted from the same method's conduction edge in the perfect cell, with its atoms at rest, so a negative one is in the gap and a positive one in the band. A site that has no such form, as one that traps nothing, has no value. Two sites of a cell that give the same values, as where they lead to one form, count once. The methods share their sites, so they can agree on a difference that is only the sites' scatter, and the margin is only about one standard error of a difference. From each method's conduction edge, 29 levels lay on average 0.57 eV higher in r²SCAN than in the RPA with G₀W₀'s edge, and 0.40 higher in HSE06 (19 and 14% of G₀W₀'s gap). DD-PBE0's and HISS's differed from the RPA's by 2 and 5% of it (root mean squares), though their gaps are 17% wider. In a larger sample r²SCAN's offset from the RPA was about 60% greater in Ga₂O₃ than in In-rich films, and HSE06's 35% (from seven and eight levels), so both probably understate a fall in levels with Ga. Shallow forms may ionise in a larger cell, and are commonest in films with little Ga. We found no measured thermodynamic level or formation energy of this defect in an amorphous film, so those and their trends with composition are unchecked. In crystalline ZnO, r²SCAN makes H on an O site a shallow donor, as is observed. Five of hydrogen's harmonic wavenumbers in crystalline ZnO and In₂O₃ were 5.3% from measured ones in r²SCAN (root mean square, with the stretches' anharmonicity taken out), which just misses our bar of 5%. This defect's two were 8% low and 5% high. HSE06's gap of amorphous InGaZnO₄ is 21% under measured ones, and DD-PBE0's and HISS's are 8 to 9% over."], "members": [{"member": "In:Ga:Zn = 3:1:0, cooled at 10 K/ps", "note": "Over 20 of 24 sites, with a standard error of about 0.08. At 2 of the film's sites the form at charge −1 lies over 1 eV above another trap that its search found, and such sites raise the mean. At 15 of those 20 sites it rests on a form that is shallow in r²SCAN, with a filled level over the conduction edge or within 0.3 eV of it, and half or more of such forms ionised in a larger cell.", "r²SCAN": 1.22, "HSE06": 1.07, "DD-PBE0": 0.75, "HISS": 0.78, "HSE06, relaxed": 1.02}, {"member": "In:Ga:Zn = 3:1:1, cooled at 10 K/ps", "note": "Over 24 of 24 sites, with a standard error of about 0.06. At 1 of the film's sites the form at charge −1 lies over 1 eV above another trap that its search found, and such sites raise the mean. At 19 of those 24 sites it rests on a form that is shallow in r²SCAN, with a filled level over the conduction edge or within 0.3 eV of it, and half or more of such forms ionised in a larger cell.", "r²SCAN": 1.09, "HSE06": 0.93, "DD-PBE0": 0.59, "HISS": 0.64, "HSE06, relaxed": 0.88}, {"member": "In:Ga:Zn = 3:1:2, cooled at 10 K/ps", "note": "Over 19 of 21 sites, with a standard error of about 0.05. At 15 of those 19 sites it rests on a form that is shallow in r²SCAN, with a filled level over the conduction edge or within 0.3 eV of it, and half or more of such forms ionised in a larger cell.", "r²SCAN": 1.1, "HSE06": 0.93, "DD-PBE0": 0.6, "HISS": 0.65, "HSE06, relaxed": 0.88}], "agreement": {"margin": 0.12, "all methods": {"on_each_member's_sign": {"agree": 3, "disagree": 0}, "on_each_pair's_order": {"agree": 1, "disagree": 0, "too_close_to_tell": 2}}, "HSE06 against r²SCAN": {"on_each_member's_sign": {"agree": 3, "disagree": 0}, "on_each_pair's_order": {"agree": 1, "disagree": 0, "too_close_to_tell": 2}, "mean_difference": -0.16, "mean_absolute_difference_as_percent_of_the_mean_size": 14.1, "mean_absolute_difference_in_changes_between_members_as_percent_of_their_mean_size": null}, "DD-PBE0 against r²SCAN": {"on_each_member's_sign": {"agree": 3, "disagree": 0}, "on_each_pair's_order": {"agree": 1, "disagree": 0, "too_close_to_tell": 2}, "mean_difference": -0.49, "mean_absolute_difference_as_percent_of_the_mean_size": 43.1, "mean_absolute_difference_in_changes_between_members_as_percent_of_their_mean_size": null}, "HISS against r²SCAN": {"on_each_member's_sign": {"agree": 3, "disagree": 0}, "on_each_pair's_order": {"agree": 1, "disagree": 0, "too_close_to_tell": 2}, "mean_difference": -0.447, "mean_absolute_difference_as_percent_of_the_mean_size": 39.3, "mean_absolute_difference_in_changes_between_members_as_percent_of_their_mean_size": null}, "HSE06, relaxed against r²SCAN": {"on_each_member's_sign": {"agree": 3, "disagree": 0}, "on_each_pair's_order": {"agree": 1, "disagree": 0, "too_close_to_tell": 2}, "mean_difference": -0.21, "mean_absolute_difference_as_percent_of_the_mean_size": 18.5, "mean_absolute_difference_in_changes_between_members_as_percent_of_their_mean_size": null}}}, {"quantity": "the mean over sites of the level (+1/−1) from the conduction edge once each charge has made the most downhill of its lowest few hops, if any, in eV", "methods_and_checks": ["Plane-wave PAW DFT, in periodic amorphous cells of about 72 metal atoms that a learned potential quenched and r²SCAN relaxed. r²SCAN found the structures, and the hybrids are single points there. DD-PBE0 has 1/ε∞ of exact exchange, and HISS is a double range-separated hybrid. \"HSE06, relaxed\" is no single point, but has each structure converged again in HSE06. At each charge DFT relaxed starting structures about the site, and for a full shell that stayed there a learned potential proposed more. The lowest form at the site was taken, which needn't be the lowest in the cell. Where hops were searched, it then settled, step by step, into any lower minimum that it reaches with its electrons kept, either over less than 0.2 eV or, if that minimum is no hop away, by a way no higher than its lowest hop. Values are for the settled form unless they say otherwise. Only forms with the H on metal were searched, and a hydroxyl beside trapped electrons may lie lower. Further electrons count as the defect's if a metal within 4.2 Å of the H has a good share of them, so their trap may be a new bond beside it. Some starts at −1 moved metals or an O by 1 to 3 Å to make room for one, and how fast such a form arises is unknown. The learned potential followed up only the first round of those starts, and only where that gave a new or lower form. A formation energy has the Fermi level at the conduction edge, counts O from ½O₂ and H from ½H₂ at rest, and has Kumagai and Oba's correction for a charge's images. A level (q/q′) is the Fermi level at which those charges tie. Levels are counted from the same method's conduction edge in the perfect cell, with its atoms at rest, so a negative one is in the gap and a positive one in the band. A site that has no such form, as one that traps nothing, has no value. Two sites of a cell that give the same values, as where they lead to one form, count once. The methods share their sites, so they can agree on a difference that is only the sites' scatter, and the margin is only about one standard error of a difference. From each method's conduction edge, 29 levels lay on average 0.57 eV higher in r²SCAN than in the RPA with G₀W₀'s edge, and 0.40 higher in HSE06 (19 and 14% of G₀W₀'s gap). DD-PBE0's and HISS's differed from the RPA's by 2 and 5% of it (root mean squares), though their gaps are 17% wider. In a larger sample r²SCAN's offset from the RPA was about 60% greater in Ga₂O₃ than in In-rich films, and HSE06's 35% (from seven and eight levels), so both probably understate a fall in levels with Ga. Shallow forms may ionise in a larger cell, and are commonest in films with little Ga. We found no measured thermodynamic level or formation energy of this defect in an amorphous film, so those and their trends with composition are unchecked. In crystalline ZnO, r²SCAN makes H on an O site a shallow donor, as is observed. Five of hydrogen's harmonic wavenumbers in crystalline ZnO and In₂O₃ were 5.3% from measured ones in r²SCAN (root mean square, with the stretches' anharmonicity taken out), which just misses our bar of 5%. This defect's two were 8% low and 5% high. HSE06's gap of amorphous InGaZnO₄ is 21% under measured ones, and DD-PBE0's and HISS's are 8 to 9% over."], "members": [{"member": "In:Ga:Zn = 3:1:0, cooled at 10 K/ps", "note": "Over 20 of 24 sites, with a standard error of about 0.08. At 2 of the film's sites the form at charge −1 lies over 1 eV above another trap that its search found, and such sites raise the mean. At 15 of those 20 sites it rests on a form that is shallow in r²SCAN, with a filled level over the conduction edge or within 0.3 eV of it, and half or more of such forms ionised in a larger cell.", "r²SCAN": 1.39, "HSE06": 1.27, "DD-PBE0": 0.95, "HISS": 0.94, "HSE06, relaxed": 1.22}, {"member": "In:Ga:Zn = 3:1:1, cooled at 10 K/ps", "note": "Over 24 of 24 sites, with a standard error of about 0.05. At 1 of the film's sites the form at charge −1 lies over 1 eV above another trap that its search found, and such sites raise the mean. At 19 of those 24 sites it rests on a form that is shallow in r²SCAN, with a filled level over the conduction edge or within 0.3 eV of it, and half or more of such forms ionised in a larger cell.", "r²SCAN": 1.18, "HSE06": 1.03, "DD-PBE0": 0.69, "HISS": 0.71, "HSE06, relaxed": 0.98}, {"member": "In:Ga:Zn = 3:1:2, cooled at 10 K/ps", "note": "Over 18 of 21 sites, with a standard error of about 0.04. At 15 of those 18 sites it rests on a form that is shallow in r²SCAN, with a filled level over the conduction edge or within 0.3 eV of it, and half or more of such forms ionised in a larger cell.", "r²SCAN": 1.2, "HSE06": 1.04, "DD-PBE0": 0.71, "HISS": 0.75, "HSE06, relaxed": 1.0}], "agreement": {"margin": 0.11, "all methods": {"on_each_member's_sign": {"agree": 3, "disagree": 0}, "on_each_pair's_order": {"agree": 2, "disagree": 0, "too_close_to_tell": 1}}, "HSE06 against r²SCAN": {"on_each_member's_sign": {"agree": 3, "disagree": 0}, "on_each_pair's_order": {"agree": 2, "disagree": 0, "too_close_to_tell": 1}, "mean_difference": -0.143, "mean_absolute_difference_as_percent_of_the_mean_size": 11.4, "mean_absolute_difference_in_changes_between_members_as_percent_of_their_mean_size": 19.0}, "DD-PBE0 against r²SCAN": {"on_each_member's_sign": {"agree": 3, "disagree": 0}, "on_each_pair's_order": {"agree": 2, "disagree": 0, "too_close_to_tell": 1}, "mean_difference": -0.473, "mean_absolute_difference_as_percent_of_the_mean_size": 37.7, "mean_absolute_difference_in_changes_between_members_as_percent_of_their_mean_size": 23.8}, "HISS against r²SCAN": {"on_each_member's_sign": {"agree": 3, "disagree": 0}, "on_each_pair's_order": {"agree": 2, "disagree": 0, "too_close_to_tell": 1}, "mean_difference": -0.457, "mean_absolute_difference_as_percent_of_the_mean_size": 36.3, "mean_absolute_difference_in_changes_between_members_as_percent_of_their_mean_size": 9.5}, "HSE06, relaxed against r²SCAN": {"on_each_member's_sign": {"agree": 3, "disagree": 0}, "on_each_pair's_order": {"agree": 2, "disagree": 0, "too_close_to_tell": 1}, "mean_difference": -0.19, "mean_absolute_difference_as_percent_of_the_mean_size": 15.1, "mean_absolute_difference_in_changes_between_members_as_percent_of_their_mean_size": 14.3}}}, {"quantity": "the mean over sites of the formation energy at charge +1, in eV", "methods_and_checks": ["Plane-wave PAW DFT, in periodic amorphous cells of about 72 metal atoms that a learned potential quenched and r²SCAN relaxed. r²SCAN found the structures, and the hybrids are single points there. DD-PBE0 has 1/ε∞ of exact exchange, and HISS is a double range-separated hybrid. \"HSE06, relaxed\" is no single point, but has each structure converged again in HSE06. At each charge DFT relaxed starting structures about the site, and for a full shell that stayed there a learned potential proposed more. The lowest form at the site was taken, which needn't be the lowest in the cell. Where hops were searched, it then settled, step by step, into any lower minimum that it reaches with its electrons kept, either over less than 0.2 eV or, if that minimum is no hop away, by a way no higher than its lowest hop. Values are for the settled form unless they say otherwise. Only forms with the H on metal were searched, and a hydroxyl beside trapped electrons may lie lower. Further electrons count as the defect's if a metal within 4.2 Å of the H has a good share of them, so their trap may be a new bond beside it. Some starts at −1 moved metals or an O by 1 to 3 Å to make room for one, and how fast such a form arises is unknown. The learned potential followed up only the first round of those starts, and only where that gave a new or lower form. A formation energy has the Fermi level at the conduction edge, counts O from ½O₂ and H from ½H₂ at rest, and has Kumagai and Oba's correction for a charge's images. A level (q/q′) is the Fermi level at which those charges tie. Levels are counted from the same method's conduction edge in the perfect cell, with its atoms at rest, so a negative one is in the gap and a positive one in the band. A site that has no such form, as one that traps nothing, has no value. Two sites of a cell that give the same values, as where they lead to one form, count once. The methods share their sites, so they can agree on a difference that is only the sites' scatter, and the margin is only about one standard error of a difference. From each method's conduction edge, 29 levels lay on average 0.57 eV higher in r²SCAN than in the RPA with G₀W₀'s edge, and 0.40 higher in HSE06 (19 and 14% of G₀W₀'s gap). DD-PBE0's and HISS's differed from the RPA's by 2 and 5% of it (root mean squares), though their gaps are 17% wider. In a larger sample r²SCAN's offset from the RPA was about 60% greater in Ga₂O₃ than in In-rich films, and HSE06's 35% (from seven and eight levels), so both probably understate a fall in levels with Ga. Shallow forms may ionise in a larger cell, and are commonest in films with little Ga. We found no measured thermodynamic level or formation energy of this defect in an amorphous film, so those and their trends with composition are unchecked. In crystalline ZnO, r²SCAN makes H on an O site a shallow donor, as is observed. Five of hydrogen's harmonic wavenumbers in crystalline ZnO and In₂O₃ were 5.3% from measured ones in r²SCAN (root mean square, with the stretches' anharmonicity taken out), which just misses our bar of 5%. This defect's two were 8% low and 5% high. HSE06's gap of amorphous InGaZnO₄ is 21% under measured ones, and DD-PBE0's and HISS's are 8 to 9% over."], "members": [{"member": "In:Ga:Zn = 3:1:0, cooled at 10 K/ps", "note": "Over 22 of 24 sites, with a standard error of about 0.08.", "r²SCAN": 2.94, "HSE06": 2.9, "DD-PBE0": 3.23, "HISS": 3.53, "HSE06, relaxed": 2.93}, {"member": "In:Ga:Zn = 3:1:1, cooled at 10 K/ps", "note": "Over 24 of 24 sites, with a standard error of about 0.09.", "r²SCAN": 2.71, "HSE06": 2.67, "DD-PBE0": 3.03, "HISS": 3.26, "HSE06, relaxed": 2.71}, {"member": "In:Ga:Zn = 3:1:2, cooled at 10 K/ps", "note": "Over 20 of 21 sites, with a standard error of about 0.06.", "r²SCAN": 2.74, "HSE06": 2.74, "DD-PBE0": 3.09, "HISS": 3.33, "HSE06, relaxed": 2.78}], "agreement": {"margin": 0.13, "all methods": {"on_each_member's_sign": {"agree": 3, "disagree": 0}, "on_each_pair's_order": {"agree": 2, "disagree": 0, "too_close_to_tell": 1}}, "HSE06 against r²SCAN": {"on_each_member's_sign": {"agree": 3, "disagree": 0}, "on_each_pair's_order": {"agree": 2, "disagree": 0, "too_close_to_tell": 1}, "mean_difference": -0.0267, "mean_absolute_difference_as_percent_of_the_mean_size": 1.0, "mean_absolute_difference_in_changes_between_members_as_percent_of_their_mean_size": 17.4}, "DD-PBE0 against r²SCAN": {"on_each_member's_sign": {"agree": 3, "disagree": 0}, "on_each_pair's_order": {"agree": 2, "disagree": 0, "too_close_to_tell": 1}, "mean_difference": 0.32, "mean_absolute_difference_as_percent_of_the_mean_size": 11.4, "mean_absolute_difference_in_changes_between_members_as_percent_of_their_mean_size": 26.1}, "HISS against r²SCAN": {"on_each_member's_sign": {"agree": 3, "disagree": 0}, "on_each_pair's_order": {"agree": 2, "disagree": 0, "too_close_to_tell": 1}, "mean_difference": 0.577, "mean_absolute_difference_as_percent_of_the_mean_size": 20.6, "mean_absolute_difference_in_changes_between_members_as_percent_of_their_mean_size": 17.4}, "HSE06, relaxed against r²SCAN": {"on_each_member's_sign": {"agree": 3, "disagree": 0}, "on_each_pair's_order": {"agree": 2, "disagree": 0, "too_close_to_tell": 1}, "mean_difference": 0.01, "mean_absolute_difference_as_percent_of_the_mean_size": 0.6, "mean_absolute_difference_in_changes_between_members_as_percent_of_their_mean_size": 21.7}}}, {"quantity": "the mean over sites of the formation energy at charge −1, in eV", "methods_and_checks": ["Plane-wave PAW DFT, in periodic amorphous cells of about 72 metal atoms that a learned potential quenched and r²SCAN relaxed. r²SCAN found the structures, and the hybrids are single points there. DD-PBE0 has 1/ε∞ of exact exchange, and HISS is a double range-separated hybrid. \"HSE06, relaxed\" is no single point, but has each structure converged again in HSE06. At each charge DFT relaxed starting structures about the site, and for a full shell that stayed there a learned potential proposed more. The lowest form at the site was taken, which needn't be the lowest in the cell. Where hops were searched, it then settled, step by step, into any lower minimum that it reaches with its electrons kept, either over less than 0.2 eV or, if that minimum is no hop away, by a way no higher than its lowest hop. Values are for the settled form unless they say otherwise. Only forms with the H on metal were searched, and a hydroxyl beside trapped electrons may lie lower. Further electrons count as the defect's if a metal within 4.2 Å of the H has a good share of them, so their trap may be a new bond beside it. Some starts at −1 moved metals or an O by 1 to 3 Å to make room for one, and how fast such a form arises is unknown. The learned potential followed up only the first round of those starts, and only where that gave a new or lower form. A formation energy has the Fermi level at the conduction edge, counts O from ½O₂ and H from ½H₂ at rest, and has Kumagai and Oba's correction for a charge's images. A level (q/q′) is the Fermi level at which those charges tie. Levels are counted from the same method's conduction edge in the perfect cell, with its atoms at rest, so a negative one is in the gap and a positive one in the band. A site that has no such form, as one that traps nothing, has no value. Two sites of a cell that give the same values, as where they lead to one form, count once. The methods share their sites, so they can agree on a difference that is only the sites' scatter, and the margin is only about one standard error of a difference. From each method's conduction edge, 29 levels lay on average 0.57 eV higher in r²SCAN than in the RPA with G₀W₀'s edge, and 0.40 higher in HSE06 (19 and 14% of G₀W₀'s gap). DD-PBE0's and HISS's differed from the RPA's by 2 and 5% of it (root mean squares), though their gaps are 17% wider. In a larger sample r²SCAN's offset from the RPA was about 60% greater in Ga₂O₃ than in In-rich films, and HSE06's 35% (from seven and eight levels), so both probably understate a fall in levels with Ga. Shallow forms may ionise in a larger cell, and are commonest in films with little Ga. We found no measured thermodynamic level or formation energy of this defect in an amorphous film, so those and their trends with composition are unchecked. In crystalline ZnO, r²SCAN makes H on an O site a shallow donor, as is observed. Five of hydrogen's harmonic wavenumbers in crystalline ZnO and In₂O₃ were 5.3% from measured ones in r²SCAN (root mean square, with the stretches' anharmonicity taken out), which just misses our bar of 5%. This defect's two were 8% low and 5% high. HSE06's gap of amorphous InGaZnO₄ is 21% under measured ones, and DD-PBE0's and HISS's are 8 to 9% over."], "members": [{"member": "In:Ga:Zn = 3:1:0, cooled at 10 K/ps", "note": "Over 21 of 24 sites, with a standard error of about 0.14. At 2 of the film's sites the form at charge −1 lies over 1 eV above another trap that its search found, and such sites raise the mean. At 16 of those 21 sites it rests on a form that is shallow in r²SCAN, with a filled level over the conduction edge or within 0.3 eV of it, and half or more of such forms ionised in a larger cell.", "r²SCAN": 5.38, "HSE06": 5.02, "DD-PBE0": 4.72, "HISS": 5.06, "HSE06, relaxed": 4.96}, {"member": "In:Ga:Zn = 3:1:1, cooled at 10 K/ps", "note": "Over 24 of 24 sites, with a standard error of about 0.11. At 1 of the film's sites the form at charge −1 lies over 1 eV above another trap that its search found, and such sites raise the mean. At 19 of those 24 sites it rests on a form that is shallow in r²SCAN, with a filled level over the conduction edge or within 0.3 eV of it, and half or more of such forms ionised in a larger cell.", "r²SCAN": 4.89, "HSE06": 4.53, "DD-PBE0": 4.21, "HISS": 4.54, "HSE06, relaxed": 4.48}, {"member": "In:Ga:Zn = 3:1:2, cooled at 10 K/ps", "note": "Over 20 of 21 sites, with a standard error of about 0.09. At 15 of those 20 sites it rests on a form that is shallow in r²SCAN, with a filled level over the conduction edge or within 0.3 eV of it, and half or more of such forms ionised in a larger cell.", "r²SCAN": 4.94, "HSE06": 4.59, "DD-PBE0": 4.29, "HISS": 4.64, "HSE06, relaxed": 4.55}], "agreement": {"margin": 0.2, "all methods": {"on_each_member's_sign": {"agree": 3, "disagree": 0}, "on_each_pair's_order": {"agree": 2, "disagree": 0, "too_close_to_tell": 1}}, "HSE06 against r²SCAN": {"on_each_member's_sign": {"agree": 3, "disagree": 0}, "on_each_pair's_order": {"agree": 2, "disagree": 0, "too_close_to_tell": 1}, "mean_difference": -0.357, "mean_absolute_difference_as_percent_of_the_mean_size": 7.0, "mean_absolute_difference_in_changes_between_members_as_percent_of_their_mean_size": 2.0}, "DD-PBE0 against r²SCAN": {"on_each_member's_sign": {"agree": 3, "disagree": 0}, "on_each_pair's_order": {"agree": 2, "disagree": 0, "too_close_to_tell": 1}, "mean_difference": -0.663, "mean_absolute_difference_as_percent_of_the_mean_size": 13.1, "mean_absolute_difference_in_changes_between_members_as_percent_of_their_mean_size": 6.1}, "HISS against r²SCAN": {"on_each_member's_sign": {"agree": 3, "disagree": 0}, "on_each_pair's_order": {"agree": 2, "disagree": 0, "too_close_to_tell": 1}, "mean_difference": -0.323, "mean_absolute_difference_as_percent_of_the_mean_size": 6.4, "mean_absolute_difference_in_changes_between_members_as_percent_of_their_mean_size": 10.2}, "HSE06, relaxed against r²SCAN": {"on_each_member's_sign": {"agree": 3, "disagree": 0}, "on_each_pair's_order": {"agree": 2, "disagree": 0, "too_close_to_tell": 1}, "mean_difference": -0.407, "mean_absolute_difference_as_percent_of_the_mean_size": 8.0, "mean_absolute_difference_in_changes_between_members_as_percent_of_their_mean_size": 6.1}}}, {"quantity": "the mean over sites of the trapped electrons' Kohn–Sham level, where it's the highest filled one, at charge −1, from the conduction edge, in eV", "methods_and_checks": ["Plane-wave PAW DFT, in periodic amorphous cells of about 72 metal atoms that a learned potential quenched and r²SCAN relaxed. r²SCAN found the structures, and the hybrids are single points there. DD-PBE0 has 1/ε∞ of exact exchange, and HISS is a double range-separated hybrid. \"HSE06, relaxed\" is no single point, but has each structure converged again in HSE06. At each charge DFT relaxed starting structures about the site, and for a full shell that stayed there a learned potential proposed more. The lowest form at the site was taken, which needn't be the lowest in the cell. Where hops were searched, it then settled, step by step, into any lower minimum that it reaches with its electrons kept, either over less than 0.2 eV or, if that minimum is no hop away, by a way no higher than its lowest hop. Values are for the settled form unless they say otherwise. Only forms with the H on metal were searched, and a hydroxyl beside trapped electrons may lie lower. Further electrons count as the defect's if a metal within 4.2 Å of the H has a good share of them, so their trap may be a new bond beside it. Some starts at −1 moved metals or an O by 1 to 3 Å to make room for one, and how fast such a form arises is unknown. The learned potential followed up only the first round of those starts, and only where that gave a new or lower form. A formation energy has the Fermi level at the conduction edge, counts O from ½O₂ and H from ½H₂ at rest, and has Kumagai and Oba's correction for a charge's images. A level (q/q′) is the Fermi level at which those charges tie. Levels are counted from the same method's conduction edge in the perfect cell, with its atoms at rest, so a negative one is in the gap and a positive one in the band. A site that has no such form, as one that traps nothing, has no value. Two sites of a cell that give the same values, as where they lead to one form, count once. The methods share their sites, so they can agree on a difference that is only the sites' scatter, and the margin is only about one standard error of a difference. From each method's conduction edge, 29 levels lay on average 0.57 eV higher in r²SCAN than in the RPA with G₀W₀'s edge, and 0.40 higher in HSE06 (19 and 14% of G₀W₀'s gap). DD-PBE0's and HISS's differed from the RPA's by 2 and 5% of it (root mean squares), though their gaps are 17% wider. In a larger sample r²SCAN's offset from the RPA was about 60% greater in Ga₂O₃ than in In-rich films, and HSE06's 35% (from seven and eight levels), so both probably understate a fall in levels with Ga. Shallow forms may ionise in a larger cell, and are commonest in films with little Ga. We found no measured thermodynamic level or formation energy of this defect in an amorphous film, so those and their trends with composition are unchecked. In crystalline ZnO, r²SCAN makes H on an O site a shallow donor, as is observed. Five of hydrogen's harmonic wavenumbers in crystalline ZnO and In₂O₃ were 5.3% from measured ones in r²SCAN (root mean square, with the stretches' anharmonicity taken out), which just misses our bar of 5%. This defect's two were 8% low and 5% high. HSE06's gap of amorphous InGaZnO₄ is 21% under measured ones, and DD-PBE0's and HISS's are 8 to 9% over."], "members": [{"member": "In:Ga:Zn = 3:1:0, cooled at 10 K/ps", "note": "Over 21 of 24 sites, with a standard error of about 0.08. It leaves out any site whose level is buried in the valence band in one of these methods, and so may be too shallow. At 16 of those 21 sites it rests on a form that is shallow in r²SCAN, with a filled level over the conduction edge or within 0.3 eV of it, and half or more of such forms ionised in a larger cell.", "r²SCAN": -0.07, "HSE06": -0.56, "DD-PBE0": -1.24, "HISS": -1.04, "HSE06, relaxed": -0.73}, {"member": "In:Ga:Zn = 3:1:1, cooled at 10 K/ps", "note": "Over 24 of 24 sites, with a standard error of about 0.07. It leaves out any site whose level is buried in the valence band in one of these methods, and so may be too shallow. At 19 of those 24 sites it rests on a form that is shallow in r²SCAN, with a filled level over the conduction edge or within 0.3 eV of it, and half or more of such forms ionised in a larger cell.", "r²SCAN": -0.07, "HSE06": -0.6, "DD-PBE0": -1.32, "HISS": -1.09, "HSE06, relaxed": -0.72}, {"member": "In:Ga:Zn = 3:1:2, cooled at 10 K/ps", "note": "Over 20 of 21 sites, with a standard error of about 0.09. It leaves out any site whose level is buried in the valence band in one of these methods, and so may be too shallow. At 15 of those 20 sites it rests on a form that is shallow in r²SCAN, with a filled level over the conduction edge or within 0.3 eV of it, and half or more of such forms ionised in a larger cell.", "r²SCAN": -0.06, "HSE06": -0.58, "DD-PBE0": -1.3, "HISS": -1.06, "HSE06, relaxed": -0.71}], "agreement": {"margin": 0.13, "all methods": {"on_each_member's_sign": {"agree": 0, "disagree": 0, "too_close_to_tell": 3}, "on_each_pair's_order": {"agree": 0, "disagree": 0, "too_close_to_tell": 3}}, "HSE06 against r²SCAN": {"on_each_member's_sign": {"agree": 0, "disagree": 0, "too_close_to_tell": 3}, "on_each_pair's_order": {"agree": 0, "disagree": 0, "too_close_to_tell": 3}, "mean_difference": -0.513, "mean_absolute_difference_as_percent_of_the_mean_size": null, "mean_absolute_difference_in_changes_between_members_as_percent_of_their_mean_size": null}, "DD-PBE0 against r²SCAN": {"on_each_member's_sign": {"agree": 0, "disagree": 0, "too_close_to_tell": 3}, "on_each_pair's_order": {"agree": 0, "disagree": 0, "too_close_to_tell": 3}, "mean_difference": -1.22, "mean_absolute_difference_as_percent_of_the_mean_size": null, "mean_absolute_difference_in_changes_between_members_as_percent_of_their_mean_size": null}, "HISS against r²SCAN": {"on_each_member's_sign": {"agree": 0, "disagree": 0, "too_close_to_tell": 3}, "on_each_pair's_order": {"agree": 0, "disagree": 0, "too_close_to_tell": 3}, "mean_difference": -0.997, "mean_absolute_difference_as_percent_of_the_mean_size": null, "mean_absolute_difference_in_changes_between_members_as_percent_of_their_mean_size": null}, "HSE06, relaxed against r²SCAN": {"on_each_member's_sign": {"agree": 0, "disagree": 0, "too_close_to_tell": 3}, "on_each_pair's_order": {"agree": 0, "disagree": 0, "too_close_to_tell": 3}, "mean_difference": -0.653, "mean_absolute_difference_as_percent_of_the_mean_size": null, "mean_absolute_difference_in_changes_between_members_as_percent_of_their_mean_size": null}}}, {"quantity": "the mean over sites of the energy of filling the same site's vacancy from H₂, from charge 0 to +1, for each H and with electrons at the conduction edge, in eV", "methods_and_checks": ["Plane-wave PAW DFT, in periodic amorphous cells of about 72 metal atoms that a learned potential quenched and r²SCAN relaxed. r²SCAN found the structures, and the hybrids are single points there. DD-PBE0 has 1/ε∞ of exact exchange, and HISS is a double range-separated hybrid. \"HSE06, relaxed\" is no single point, but has each structure converged again in HSE06. At each charge DFT relaxed starting structures about the site, and for a full shell that stayed there a learned potential proposed more. The lowest form at the site was taken, which needn't be the lowest in the cell. Where hops were searched, it then settled, step by step, into any lower minimum that it reaches with its electrons kept, either over less than 0.2 eV or, if that minimum is no hop away, by a way no higher than its lowest hop. Values are for the settled form unless they say otherwise. Only forms with the H on metal were searched, and a hydroxyl beside trapped electrons may lie lower. Further electrons count as the defect's if a metal within 4.2 Å of the H has a good share of them, so their trap may be a new bond beside it. Some starts at −1 moved metals or an O by 1 to 3 Å to make room for one, and how fast such a form arises is unknown. The learned potential followed up only the first round of those starts, and only where that gave a new or lower form. A formation energy has the Fermi level at the conduction edge, counts O from ½O₂ and H from ½H₂ at rest, and has Kumagai and Oba's correction for a charge's images. A level (q/q′) is the Fermi level at which those charges tie. Levels are counted from the same method's conduction edge in the perfect cell, with its atoms at rest, so a negative one is in the gap and a positive one in the band. A site that has no such form, as one that traps nothing, has no value. Two sites of a cell that give the same values, as where they lead to one form, count once. The methods share their sites, so they can agree on a difference that is only the sites' scatter, and the margin is only about one standard error of a difference. From each method's conduction edge, 29 levels lay on average 0.57 eV higher in r²SCAN than in the RPA with G₀W₀'s edge, and 0.40 higher in HSE06 (19 and 14% of G₀W₀'s gap). DD-PBE0's and HISS's differed from the RPA's by 2 and 5% of it (root mean squares), though their gaps are 17% wider. In a larger sample r²SCAN's offset from the RPA was about 60% greater in Ga₂O₃ than in In-rich films, and HSE06's 35% (from seven and eight levels), so both probably understate a fall in levels with Ga. Shallow forms may ionise in a larger cell, and are commonest in films with little Ga. We found no measured thermodynamic level or formation energy of this defect in an amorphous film, so those and their trends with composition are unchecked. In crystalline ZnO, r²SCAN makes H on an O site a shallow donor, as is observed. Five of hydrogen's harmonic wavenumbers in crystalline ZnO and In₂O₃ were 5.3% from measured ones in r²SCAN (root mean square, with the stretches' anharmonicity taken out), which just misses our bar of 5%. This defect's two were 8% low and 5% high. HSE06's gap of amorphous InGaZnO₄ is 21% under measured ones, and DD-PBE0's and HISS's are 8 to 9% over."], "members": [{"member": "In:Ga:Zn = 3:1:0, cooled at 10 K/ps", "note": "Over 17 of 24 sites, with a standard error of about 0.05.", "r²SCAN": -0.7, "HSE06": -0.52, "DD-PBE0": -0.22, "HISS": -0.37, "HSE06, relaxed": -0.46}, {"member": "In:Ga:Zn = 3:1:1, cooled at 10 K/ps", "note": "Over 22 of 24 sites, with a standard error of about 0.09.", "r²SCAN": -0.84, "HSE06": -0.65, "DD-PBE0": -0.34, "HISS": -0.52, "HSE06, relaxed": -0.6}, {"member": "In:Ga:Zn = 3:1:2, cooled at 10 K/ps", "note": "Over 14 of 21 sites, with a standard error of about 0.13.", "r²SCAN": -0.78, "HSE06": -0.56, "DD-PBE0": -0.25, "HISS": -0.4, "HSE06, relaxed": -0.52}], "agreement": {"margin": 0.18, "all methods": {"on_each_member's_sign": {"agree": 3, "disagree": 0}, "on_each_pair's_order": {"agree": 0, "disagree": 0, "too_close_to_tell": 3}}, "HSE06 against r²SCAN": {"on_each_member's_sign": {"agree": 3, "disagree": 0}, "on_each_pair's_order": {"agree": 0, "disagree": 0, "too_close_to_tell": 3}, "mean_difference": 0.197, "mean_absolute_difference_as_percent_of_the_mean_size": 25.4, "mean_absolute_difference_in_changes_between_members_as_percent_of_their_mean_size": null}, "DD-PBE0 against r²SCAN": {"on_each_member's_sign": {"agree": 3, "disagree": 0}, "on_each_pair's_order": {"agree": 0, "disagree": 0, "too_close_to_tell": 3}, "mean_difference": 0.503, "mean_absolute_difference_as_percent_of_the_mean_size": 65.1, "mean_absolute_difference_in_changes_between_members_as_percent_of_their_mean_size": null}, "HISS against r²SCAN": {"on_each_member's_sign": {"agree": 3, "disagree": 0}, "on_each_pair's_order": {"agree": 0, "disagree": 0, "too_close_to_tell": 3}, "mean_difference": 0.343, "mean_absolute_difference_as_percent_of_the_mean_size": 44.4, "mean_absolute_difference_in_changes_between_members_as_percent_of_their_mean_size": null}, "HSE06, relaxed against r²SCAN": {"on_each_member's_sign": {"agree": 3, "disagree": 0}, "on_each_pair's_order": {"agree": 0, "disagree": 0, "too_close_to_tell": 3}, "mean_difference": 0.247, "mean_absolute_difference_as_percent_of_the_mean_size": 31.9, "mean_absolute_difference_in_changes_between_members_as_percent_of_their_mean_size": null}}}, {"quantity": "the mean over sites of the energy of filling the same site's vacancy from H₂, from charge +2 to +1, for each H and with electrons at the conduction edge, in eV", "methods_and_checks": ["Plane-wave PAW DFT, in periodic amorphous cells of about 72 metal atoms that a learned potential quenched and r²SCAN relaxed. r²SCAN found the structures, and the hybrids are single points there. DD-PBE0 has 1/ε∞ of exact exchange, and HISS is a double range-separated hybrid. \"HSE06, relaxed\" is no single point, but has each structure converged again in HSE06. At each charge DFT relaxed starting structures about the site, and for a full shell that stayed there a learned potential proposed more. The lowest form at the site was taken, which needn't be the lowest in the cell. Where hops were searched, it then settled, step by step, into any lower minimum that it reaches with its electrons kept, either over less than 0.2 eV or, if that minimum is no hop away, by a way no higher than its lowest hop. Values are for the settled form unless they say otherwise. Only forms with the H on metal were searched, and a hydroxyl beside trapped electrons may lie lower. Further electrons count as the defect's if a metal within 4.2 Å of the H has a good share of them, so their trap may be a new bond beside it. Some starts at −1 moved metals or an O by 1 to 3 Å to make room for one, and how fast such a form arises is unknown. The learned potential followed up only the first round of those starts, and only where that gave a new or lower form. A formation energy has the Fermi level at the conduction edge, counts O from ½O₂ and H from ½H₂ at rest, and has Kumagai and Oba's correction for a charge's images. A level (q/q′) is the Fermi level at which those charges tie. Levels are counted from the same method's conduction edge in the perfect cell, with its atoms at rest, so a negative one is in the gap and a positive one in the band. A site that has no such form, as one that traps nothing, has no value. Two sites of a cell that give the same values, as where they lead to one form, count once. The methods share their sites, so they can agree on a difference that is only the sites' scatter, and the margin is only about one standard error of a difference. From each method's conduction edge, 29 levels lay on average 0.57 eV higher in r²SCAN than in the RPA with G₀W₀'s edge, and 0.40 higher in HSE06 (19 and 14% of G₀W₀'s gap). DD-PBE0's and HISS's differed from the RPA's by 2 and 5% of it (root mean squares), though their gaps are 17% wider. In a larger sample r²SCAN's offset from the RPA was about 60% greater in Ga₂O₃ than in In-rich films, and HSE06's 35% (from seven and eight levels), so both probably understate a fall in levels with Ga. Shallow forms may ionise in a larger cell, and are commonest in films with little Ga. We found no measured thermodynamic level or formation energy of this defect in an amorphous film, so those and their trends with composition are unchecked. In crystalline ZnO, r²SCAN makes H on an O site a shallow donor, as is observed. Five of hydrogen's harmonic wavenumbers in crystalline ZnO and In₂O₃ were 5.3% from measured ones in r²SCAN (root mean square, with the stretches' anharmonicity taken out), which just misses our bar of 5%. This defect's two were 8% low and 5% high. HSE06's gap of amorphous InGaZnO₄ is 21% under measured ones, and DD-PBE0's and HISS's are 8 to 9% over."], "members": [{"member": "In:Ga:Zn = 3:1:0, cooled at 10 K/ps", "note": "Over 19 of 24 sites, with a standard error of about 0.12.", "r²SCAN": 0.12, "HSE06": 0.03, "DD-PBE0": -0.3, "HISS": -0.38, "HSE06, relaxed": 0.0}, {"member": "In:Ga:Zn = 3:1:1, cooled at 10 K/ps", "note": "Over 20 of 24 sites, with a standard error of about 0.10.", "r²SCAN": -0.01, "HSE06": -0.14, "DD-PBE0": -0.5, "HISS": -0.58, "HSE06, relaxed": -0.17}, {"member": "In:Ga:Zn = 3:1:2, cooled at 10 K/ps", "note": "Over 17 of 21 sites, with a standard error of about 0.12.", "r²SCAN": -0.05, "HSE06": -0.15, "DD-PBE0": -0.5, "HISS": -0.55, "HSE06, relaxed": -0.19}], "agreement": {"margin": 0.16, "all methods": {"on_each_member's_sign": {"agree": 0, "disagree": 0, "too_close_to_tell": 3}, "on_each_pair's_order": {"agree": 1, "disagree": 0, "too_close_to_tell": 2}}, "HSE06 against r²SCAN": {"on_each_member's_sign": {"agree": 0, "disagree": 0, "too_close_to_tell": 3}, "on_each_pair's_order": {"agree": 1, "disagree": 0, "too_close_to_tell": 2}, "mean_difference": -0.107, "mean_absolute_difference_as_percent_of_the_mean_size": null, "mean_absolute_difference_in_changes_between_members_as_percent_of_their_mean_size": null}, "DD-PBE0 against r²SCAN": {"on_each_member's_sign": {"agree": 0, "disagree": 0, "too_close_to_tell": 3}, "on_each_pair's_order": {"agree": 1, "disagree": 0, "too_close_to_tell": 2}, "mean_difference": -0.453, "mean_absolute_difference_as_percent_of_the_mean_size": null, "mean_absolute_difference_in_changes_between_members_as_percent_of_their_mean_size": null}, "HISS against r²SCAN": {"on_each_member's_sign": {"agree": 0, "disagree": 0, "too_close_to_tell": 3}, "on_each_pair's_order": {"agree": 1, "disagree": 0, "too_close_to_tell": 2}, "mean_difference": -0.523, "mean_absolute_difference_as_percent_of_the_mean_size": null, "mean_absolute_difference_in_changes_between_members_as_percent_of_their_mean_size": null}, "HSE06, relaxed against r²SCAN": {"on_each_member's_sign": {"agree": 0, "disagree": 0, "too_close_to_tell": 3}, "on_each_pair's_order": {"agree": 1, "disagree": 0, "too_close_to_tell": 2}, "mean_difference": -0.14, "mean_absolute_difference_as_percent_of_the_mean_size": null, "mean_absolute_difference_in_changes_between_members_as_percent_of_their_mean_size": null}}}, {"quantity": "the mean over sites of the barrier of the lowest hop found at charge +1 (from H on metal to a hydroxyl), in eV", "methods_and_checks": ["Plane-wave PAW DFT, in periodic amorphous cells of about 72 metal atoms that a learned potential quenched and r²SCAN relaxed. r²SCAN found the structures, and the hybrids are single points there. DD-PBE0 has 1/ε∞ of exact exchange, and HISS is a double range-separated hybrid. \"HSE06, relaxed\" is no single point, but has each structure converged again in HSE06. At each charge DFT relaxed starting structures about the site, and for a full shell that stayed there a learned potential proposed more. The lowest form at the site was taken, which needn't be the lowest in the cell. Where hops were searched, it then settled, step by step, into any lower minimum that it reaches with its electrons kept, either over less than 0.2 eV or, if that minimum is no hop away, by a way no higher than its lowest hop. Values are for the settled form unless they say otherwise. Only forms with the H on metal were searched, and a hydroxyl beside trapped electrons may lie lower. Further electrons count as the defect's if a metal within 4.2 Å of the H has a good share of them, so their trap may be a new bond beside it. Some starts at −1 moved metals or an O by 1 to 3 Å to make room for one, and how fast such a form arises is unknown. The learned potential followed up only the first round of those starts, and only where that gave a new or lower form. A hop moves an O or H by over 1.5 Å to another site, or changes what an H is bonded to. It keeps any trapped electrons at every minimum and saddle on its way, and in r²SCAN has a barrier back of at least 0.15 eV. Its barrier is r²SCAN's highest saddle over the start, with no zero-point energy or correction for images. Where it has several, those within 0.1 eV of that one were tested too, and some lower ones, as where its prefactor is large. Its rate adds the waiting time over any of them that lengthens the wait by a quarter or more in some method. An untested one may still be the slowest. A rate is along that one way, and counts no time in any minimum but the start. A hop's end may fall further. A single hop may be undone, so these aren't the activation energies of diffusion. A hop is a site's lowest of its sort in r²SCAN, even where the defect would sooner ionise. A site has no value where none of that sort was converged, and may have none where its search suggests a lower one, so those that have one needn't be typical. Nor has it one in a method in which the hop is shallow, with a filled level at its start or a counted saddle over the conduction edge or within 0.3 eV of it. Two sites of a cell that give the same values, as where they lead to one form, count once. The methods share their sites, so they can agree on a difference that is only the sites' scatter, and the margin is only about one standard error of a difference. Against the RPA at the same structures, 36 barriers of defects with H were on average 12% lower in r²SCAN, and 7 to 8% in HSE06 and DD-PBE0, while HISS's scattered by 12%. For 24 of bare vacancies, the root mean square difference was 5% in HSE06 and DD-PBE0, 10% in r²SCAN and 14% in HISS. Converged again in cells eight times as large, in r²SCAN at the lower cutoff, 61 barriers moved by 0.10 eV (root mean square; 12% of their mean), and most where the defect rearranges the film widely. Nine more had saddles whose filled level lay over r²SCAN's conduction edge or within 0.3 eV of it, and at least four of those ionised. Even with their electrons kept at the defect, the nine fell by 25% on average (17% in HSE06 at those structures), and two by over 75%. We found no measured barrier or rate that is known to be this defect's, so these values are unchecked. Models of films' anneals and transistors' drift that were built on like calculations have missed their tests against measurements."], "members": [{"member": "In:Ga:Zn = 3:1:0, cooled at 10 K/ps", "note": "Over 21 of 24 sites, with a standard error of about 0.08. In r²SCAN the defect would probably ionise first at 4 of them.", "r²SCAN": 1.13, "HSE06": 1.18, "DD-PBE0": 1.19, "HISS": 1.4, "HSE06, relaxed": 1.18}, {"member": "In:Ga:Zn = 3:1:1, cooled at 10 K/ps", "note": "Over 20 of 24 sites, with a standard error of about 0.09. In r²SCAN the defect would probably ionise first at 1 of them.", "r²SCAN": 1.08, "HSE06": 1.14, "DD-PBE0": 1.17, "HISS": 1.39, "HSE06, relaxed": 1.14}, {"member": "In:Ga:Zn = 3:1:2, cooled at 10 K/ps", "note": "Over 17 of 21 sites, with a standard error of about 0.11. In r²SCAN the defect would probably ionise first at 5 of them.", "r²SCAN": 1.25, "HSE06": 1.28, "DD-PBE0": 1.3, "HISS": 1.47, "HSE06, relaxed": 1.27}], "agreement": {"margin": 0.16, "all methods": {"on_each_member's_sign": {"agree": 3, "disagree": 0}, "on_each_pair's_order": {"agree": 0, "disagree": 0, "too_close_to_tell": 3}}, "HSE06 against r²SCAN": {"on_each_member's_sign": {"agree": 3, "disagree": 0}, "on_each_pair's_order": {"agree": 0, "disagree": 0, "too_close_to_tell": 3}, "mean_difference": 0.0467, "mean_absolute_difference_as_percent_of_the_mean_size": 4.0, "mean_absolute_difference_in_changes_between_members_as_percent_of_their_mean_size": null}, "DD-PBE0 against r²SCAN": {"on_each_member's_sign": {"agree": 3, "disagree": 0}, "on_each_pair's_order": {"agree": 0, "disagree": 0, "too_close_to_tell": 3}, "mean_difference": 0.0667, "mean_absolute_difference_as_percent_of_the_mean_size": 5.8, "mean_absolute_difference_in_changes_between_members_as_percent_of_their_mean_size": null}, "HISS against r²SCAN": {"on_each_member's_sign": {"agree": 3, "disagree": 0}, "on_each_pair's_order": {"agree": 0, "disagree": 0, "too_close_to_tell": 3}, "mean_difference": 0.267, "mean_absolute_difference_as_percent_of_the_mean_size": 23.1, "mean_absolute_difference_in_changes_between_members_as_percent_of_their_mean_size": null}, "HSE06, relaxed against r²SCAN": {"on_each_member's_sign": {"agree": 3, "disagree": 0}, "on_each_pair's_order": {"agree": 0, "disagree": 0, "too_close_to_tell": 3}, "mean_difference": 0.0433, "mean_absolute_difference_as_percent_of_the_mean_size": 3.8, "mean_absolute_difference_in_changes_between_members_as_percent_of_their_mean_size": null}}}, {"quantity": "the mean over sites of log10 of the rate per second of the lowest hop found at charge +1 (from H on metal to a hydroxyl), at 400 °C", "methods_and_checks": ["Plane-wave PAW DFT, in periodic amorphous cells of about 72 metal atoms that a learned potential quenched and r²SCAN relaxed. r²SCAN found the structures, and the hybrids are single points there. DD-PBE0 has 1/ε∞ of exact exchange, and HISS is a double range-separated hybrid. \"HSE06, relaxed\" is no single point, but has each structure converged again in HSE06. At each charge DFT relaxed starting structures about the site, and for a full shell that stayed there a learned potential proposed more. The lowest form at the site was taken, which needn't be the lowest in the cell. Where hops were searched, it then settled, step by step, into any lower minimum that it reaches with its electrons kept, either over less than 0.2 eV or, if that minimum is no hop away, by a way no higher than its lowest hop. Values are for the settled form unless they say otherwise. Only forms with the H on metal were searched, and a hydroxyl beside trapped electrons may lie lower. Further electrons count as the defect's if a metal within 4.2 Å of the H has a good share of them, so their trap may be a new bond beside it. Some starts at −1 moved metals or an O by 1 to 3 Å to make room for one, and how fast such a form arises is unknown. The learned potential followed up only the first round of those starts, and only where that gave a new or lower form. A hop moves an O or H by over 1.5 Å to another site, or changes what an H is bonded to. It keeps any trapped electrons at every minimum and saddle on its way, and in r²SCAN has a barrier back of at least 0.15 eV. Its barrier is r²SCAN's highest saddle over the start, with no zero-point energy or correction for images. Where it has several, those within 0.1 eV of that one were tested too, and some lower ones, as where its prefactor is large. Its rate adds the waiting time over any of them that lengthens the wait by a quarter or more in some method. An untested one may still be the slowest. A rate is along that one way, and counts no time in any minimum but the start. A hop's end may fall further. A single hop may be undone, so these aren't the activation energies of diffusion. A hop is a site's lowest of its sort in r²SCAN, even where the defect would sooner ionise. A site has no value where none of that sort was converged, and may have none where its search suggests a lower one, so those that have one needn't be typical. Nor has it one in a method in which the hop is shallow, with a filled level at its start or a counted saddle over the conduction edge or within 0.3 eV of it. Rates are from harmonic transition-state theory with quantum modes and no thermal expansion, times Skodje and Truhlar's tunnelling factor for a parabolic barrier. A prefactor is one saddle's rate divided by exp(−barrier/kT), so it includes the zero-point energy, which the barrier leaves out. Every method's rate has r²SCAN's prefactor, in which any other mode within 15 cm⁻¹ of zero counts as 15. Two sites of a cell that give the same values, as where they lead to one form, count once. The methods share their sites, so they can agree on a difference that is only the sites' scatter, and the margin is only about one standard error of a difference. Against the RPA at the same structures, 36 barriers of defects with H were on average 12% lower in r²SCAN, and 7 to 8% in HSE06 and DD-PBE0, while HISS's scattered by 12%. For 24 of bare vacancies, the root mean square difference was 5% in HSE06 and DD-PBE0, 10% in r²SCAN and 14% in HISS. Converged again in cells eight times as large, in r²SCAN at the lower cutoff, 61 barriers moved by 0.10 eV (root mean square; 12% of their mean), and most where the defect rearranges the film widely. Nine more had saddles whose filled level lay over r²SCAN's conduction edge or within 0.3 eV of it, and at least four of those ionised. Even with their electrons kept at the defect, the nine fell by 25% on average (17% in HSE06 at those structures), and two by over 75%. We found no measured barrier or rate that is known to be this defect's, so these values are unchecked. Models of films' anneals and transistors' drift that were built on like calculations have missed their tests against measurements."], "members": [{"member": "In:Ga:Zn = 3:1:0, cooled at 10 K/ps", "note": "Over 21 of 24 sites, with a standard error of about 0.55. In r²SCAN the defect would probably ionise first at 4 of them.", "r²SCAN": 5.3, "HSE06": 5.0, "DD-PBE0": 4.9, "HISS": 3.3, "HSE06, relaxed": 5.0}, {"member": "In:Ga:Zn = 3:1:1, cooled at 10 K/ps", "note": "Over 20 of 24 sites, with a standard error of about 0.61. In r²SCAN the defect would probably ionise first at 1 of them.", "r²SCAN": 6.0, "HSE06": 5.5, "DD-PBE0": 5.3, "HISS": 3.6, "HSE06, relaxed": 5.5}, {"member": "In:Ga:Zn = 3:1:2, cooled at 10 K/ps", "note": "Over 17 of 21 sites, with a standard error of about 0.77. In r²SCAN the defect would probably ionise first at 5 of them.", "r²SCAN": 4.7, "HSE06": 4.4, "DD-PBE0": 4.3, "HISS": 3.0, "HSE06, relaxed": 4.5}], "agreement": {"margin": 1.09, "all methods": {"on_each_member's_sign": {"agree": 3, "disagree": 0}, "on_each_pair's_order": {"agree": 0, "disagree": 0, "too_close_to_tell": 3}}, "HSE06 against r²SCAN": {"on_each_member's_sign": {"agree": 3, "disagree": 0}, "on_each_pair's_order": {"agree": 1, "disagree": 0, "too_close_to_tell": 2}, "mean_difference": -0.367, "mean_absolute_difference_as_percent_of_the_mean_size": 6.9, "mean_absolute_difference_in_changes_between_members_as_percent_of_their_mean_size": null}, "DD-PBE0 against r²SCAN": {"on_each_member's_sign": {"agree": 3, "disagree": 0}, "on_each_pair's_order": {"agree": 0, "disagree": 0, "too_close_to_tell": 3}, "mean_difference": -0.5, "mean_absolute_difference_as_percent_of_the_mean_size": 9.4, "mean_absolute_difference_in_changes_between_members_as_percent_of_their_mean_size": null}, "HISS against r²SCAN": {"on_each_member's_sign": {"agree": 3, "disagree": 0}, "on_each_pair's_order": {"agree": 0, "disagree": 0, "too_close_to_tell": 3}, "mean_difference": -2.03, "mean_absolute_difference_as_percent_of_the_mean_size": 38.1, "mean_absolute_difference_in_changes_between_members_as_percent_of_their_mean_size": null}, "HSE06, relaxed against r²SCAN": {"on_each_member's_sign": {"agree": 3, "disagree": 0}, "on_each_pair's_order": {"agree": 0, "disagree": 0, "too_close_to_tell": 3}, "mean_difference": -0.333, "mean_absolute_difference_as_percent_of_the_mean_size": 6.2, "mean_absolute_difference_in_changes_between_members_as_percent_of_their_mean_size": null}}}, {"quantity": "the mean over sites of the barrier of the lowest hop found at charge +1 (H moves among the metals), in eV", "methods_and_checks": ["Plane-wave PAW DFT, in periodic amorphous cells of about 72 metal atoms that a learned potential quenched and r²SCAN relaxed. r²SCAN found the structures, and the hybrids are single points there. DD-PBE0 has 1/ε∞ of exact exchange, and HISS is a double range-separated hybrid. \"HSE06, relaxed\" is no single point, but has each structure converged again in HSE06. At each charge DFT relaxed starting structures about the site, and for a full shell that stayed there a learned potential proposed more. The lowest form at the site was taken, which needn't be the lowest in the cell. Where hops were searched, it then settled, step by step, into any lower minimum that it reaches with its electrons kept, either over less than 0.2 eV or, if that minimum is no hop away, by a way no higher than its lowest hop. Values are for the settled form unless they say otherwise. Only forms with the H on metal were searched, and a hydroxyl beside trapped electrons may lie lower. Further electrons count as the defect's if a metal within 4.2 Å of the H has a good share of them, so their trap may be a new bond beside it. Some starts at −1 moved metals or an O by 1 to 3 Å to make room for one, and how fast such a form arises is unknown. The learned potential followed up only the first round of those starts, and only where that gave a new or lower form. A hop moves an O or H by over 1.5 Å to another site, or changes what an H is bonded to. It keeps any trapped electrons at every minimum and saddle on its way, and in r²SCAN has a barrier back of at least 0.15 eV. Its barrier is r²SCAN's highest saddle over the start, with no zero-point energy or correction for images. Where it has several, those within 0.1 eV of that one were tested too, and some lower ones, as where its prefactor is large. Its rate adds the waiting time over any of them that lengthens the wait by a quarter or more in some method. An untested one may still be the slowest. A rate is along that one way, and counts no time in any minimum but the start. A hop's end may fall further. A single hop may be undone, so these aren't the activation energies of diffusion. A hop is a site's lowest of its sort in r²SCAN, even where the defect would sooner ionise. A site has no value where none of that sort was converged, and may have none where its search suggests a lower one, so those that have one needn't be typical. Nor has it one in a method in which the hop is shallow, with a filled level at its start or a counted saddle over the conduction edge or within 0.3 eV of it. Two sites of a cell that give the same values, as where they lead to one form, count once. The methods share their sites, so they can agree on a difference that is only the sites' scatter, and the margin is only about one standard error of a difference. Against the RPA at the same structures, 36 barriers of defects with H were on average 12% lower in r²SCAN, and 7 to 8% in HSE06 and DD-PBE0, while HISS's scattered by 12%. For 24 of bare vacancies, the root mean square difference was 5% in HSE06 and DD-PBE0, 10% in r²SCAN and 14% in HISS. Converged again in cells eight times as large, in r²SCAN at the lower cutoff, 61 barriers moved by 0.10 eV (root mean square; 12% of their mean), and most where the defect rearranges the film widely. Nine more had saddles whose filled level lay over r²SCAN's conduction edge or within 0.3 eV of it, and at least four of those ionised. Even with their electrons kept at the defect, the nine fell by 25% on average (17% in HSE06 at those structures), and two by over 75%. We found no measured barrier or rate that is known to be this defect's, so these values are unchecked. Models of films' anneals and transistors' drift that were built on like calculations have missed their tests against measurements."], "members": [{"member": "In:Ga:Zn = 3:1:0, cooled at 10 K/ps", "note": "Over 14 of 24 sites, with a standard error of about 0.15. In r²SCAN the defect would probably ionise first at 3 of them.", "r²SCAN": 1.63, "HSE06": 1.59, "DD-PBE0": 1.6, "HISS": 1.64, "HSE06, relaxed": 1.59}, {"member": "In:Ga:Zn = 3:1:1, cooled at 10 K/ps", "note": "Over 20 of 24 sites, with a standard error of about 0.15. In r²SCAN the defect would probably ionise first at 2 of them.", "r²SCAN": 1.37, "HSE06": 1.39, "DD-PBE0": 1.4, "HISS": 1.47, "HSE06, relaxed": 1.39}, {"member": "In:Ga:Zn = 3:1:2, cooled at 10 K/ps", "note": "Over 14 of 21 sites, with a standard error of about 0.12. In r²SCAN the defect would probably ionise first at 5 of them.", "r²SCAN": 1.52, "HSE06": 1.52, "DD-PBE0": 1.53, "HISS": 1.58, "HSE06, relaxed": 1.52}], "agreement": {"margin": 0.21, "all methods": {"on_each_member's_sign": {"agree": 3, "disagree": 0}, "on_each_pair's_order": {"agree": 0, "disagree": 0, "too_close_to_tell": 3}}, "HSE06 against r²SCAN": {"on_each_member's_sign": {"agree": 3, "disagree": 0}, "on_each_pair's_order": {"agree": 0, "disagree": 0, "too_close_to_tell": 3}, "mean_difference": -0.00667, "mean_absolute_difference_as_percent_of_the_mean_size": 1.3, "mean_absolute_difference_in_changes_between_members_as_percent_of_their_mean_size": null}, "DD-PBE0 against r²SCAN": {"on_each_member's_sign": {"agree": 3, "disagree": 0}, "on_each_pair's_order": {"agree": 0, "disagree": 0, "too_close_to_tell": 3}, "mean_difference": 0.00333, "mean_absolute_difference_as_percent_of_the_mean_size": 1.5, "mean_absolute_difference_in_changes_between_members_as_percent_of_their_mean_size": null}, "HISS against r²SCAN": {"on_each_member's_sign": {"agree": 3, "disagree": 0}, "on_each_pair's_order": {"agree": 0, "disagree": 0, "too_close_to_tell": 3}, "mean_difference": 0.0567, "mean_absolute_difference_as_percent_of_the_mean_size": 3.8, "mean_absolute_difference_in_changes_between_members_as_percent_of_their_mean_size": null}, "HSE06, relaxed against r²SCAN": {"on_each_member's_sign": {"agree": 3, "disagree": 0}, "on_each_pair's_order": {"agree": 0, "disagree": 0, "too_close_to_tell": 3}, "mean_difference": -0.00667, "mean_absolute_difference_as_percent_of_the_mean_size": 1.3, "mean_absolute_difference_in_changes_between_members_as_percent_of_their_mean_size": null}}}, {"quantity": "the mean over sites of log10 of the rate per second of the lowest hop found at charge +1 (H moves among the metals), at 400 °C", "methods_and_checks": ["Plane-wave PAW DFT, in periodic amorphous cells of about 72 metal atoms that a learned potential quenched and r²SCAN relaxed. r²SCAN found the structures, and the hybrids are single points there. DD-PBE0 has 1/ε∞ of exact exchange, and HISS is a double range-separated hybrid. \"HSE06, relaxed\" is no single point, but has each structure converged again in HSE06. At each charge DFT relaxed starting structures about the site, and for a full shell that stayed there a learned potential proposed more. The lowest form at the site was taken, which needn't be the lowest in the cell. Where hops were searched, it then settled, step by step, into any lower minimum that it reaches with its electrons kept, either over less than 0.2 eV or, if that minimum is no hop away, by a way no higher than its lowest hop. Values are for the settled form unless they say otherwise. Only forms with the H on metal were searched, and a hydroxyl beside trapped electrons may lie lower. Further electrons count as the defect's if a metal within 4.2 Å of the H has a good share of them, so their trap may be a new bond beside it. Some starts at −1 moved metals or an O by 1 to 3 Å to make room for one, and how fast such a form arises is unknown. The learned potential followed up only the first round of those starts, and only where that gave a new or lower form. A hop moves an O or H by over 1.5 Å to another site, or changes what an H is bonded to. It keeps any trapped electrons at every minimum and saddle on its way, and in r²SCAN has a barrier back of at least 0.15 eV. Its barrier is r²SCAN's highest saddle over the start, with no zero-point energy or correction for images. Where it has several, those within 0.1 eV of that one were tested too, and some lower ones, as where its prefactor is large. Its rate adds the waiting time over any of them that lengthens the wait by a quarter or more in some method. An untested one may still be the slowest. A rate is along that one way, and counts no time in any minimum but the start. A hop's end may fall further. A single hop may be undone, so these aren't the activation energies of diffusion. A hop is a site's lowest of its sort in r²SCAN, even where the defect would sooner ionise. A site has no value where none of that sort was converged, and may have none where its search suggests a lower one, so those that have one needn't be typical. Nor has it one in a method in which the hop is shallow, with a filled level at its start or a counted saddle over the conduction edge or within 0.3 eV of it. Rates are from harmonic transition-state theory with quantum modes and no thermal expansion, times Skodje and Truhlar's tunnelling factor for a parabolic barrier. A prefactor is one saddle's rate divided by exp(−barrier/kT), so it includes the zero-point energy, which the barrier leaves out. Every method's rate has r²SCAN's prefactor, in which any other mode within 15 cm⁻¹ of zero counts as 15. Two sites of a cell that give the same values, as where they lead to one form, count once. The methods share their sites, so they can agree on a difference that is only the sites' scatter, and the margin is only about one standard error of a difference. Against the RPA at the same structures, 36 barriers of defects with H were on average 12% lower in r²SCAN, and 7 to 8% in HSE06 and DD-PBE0, while HISS's scattered by 12%. For 24 of bare vacancies, the root mean square difference was 5% in HSE06 and DD-PBE0, 10% in r²SCAN and 14% in HISS. Converged again in cells eight times as large, in r²SCAN at the lower cutoff, 61 barriers moved by 0.10 eV (root mean square; 12% of their mean), and most where the defect rearranges the film widely. Nine more had saddles whose filled level lay over r²SCAN's conduction edge or within 0.3 eV of it, and at least four of those ionised. Even with their electrons kept at the defect, the nine fell by 25% on average (17% in HSE06 at those structures), and two by over 75%. We found no measured barrier or rate that is known to be this defect's, so these values are unchecked. Models of films' anneals and transistors' drift that were built on like calculations have missed their tests against measurements."], "members": [{"member": "In:Ga:Zn = 3:1:0, cooled at 10 K/ps", "note": "Over 14 of 24 sites, with a standard error of about 1.13. In r²SCAN the defect would probably ionise first at 3 of them.", "r²SCAN": 0.8, "HSE06": 1.1, "DD-PBE0": 1.0, "HISS": 0.7, "HSE06, relaxed": 1.1}, {"member": "In:Ga:Zn = 3:1:1, cooled at 10 K/ps", "note": "Over 20 of 24 sites, with a standard error of about 1.07. In r²SCAN the defect would probably ionise first at 2 of them.", "r²SCAN": 3.0, "HSE06": 2.9, "DD-PBE0": 2.8, "HISS": 2.2, "HSE06, relaxed": 2.9}, {"member": "In:Ga:Zn = 3:1:2, cooled at 10 K/ps", "note": "Over 14 of 21 sites, with a standard error of about 0.74. In r²SCAN the defect would probably ionise first at 5 of them.", "r²SCAN": 1.2, "HSE06": 1.2, "DD-PBE0": 1.2, "HISS": 0.8, "HSE06, relaxed": 1.2}], "agreement": {"margin": 1.6, "all methods": {"on_each_member's_sign": {"agree": 1, "disagree": 0, "too_close_to_tell": 2}, "on_each_pair's_order": {"agree": 0, "disagree": 0, "too_close_to_tell": 3}}, "HSE06 against r²SCAN": {"on_each_member's_sign": {"agree": 1, "disagree": 0, "too_close_to_tell": 2}, "on_each_pair's_order": {"agree": 2, "disagree": 0, "too_close_to_tell": 1}, "mean_difference": 0.0667, "mean_absolute_difference_as_percent_of_the_mean_size": 8.0, "mean_absolute_difference_in_changes_between_members_as_percent_of_their_mean_size": null}, "DD-PBE0 against r²SCAN": {"on_each_member's_sign": {"agree": 1, "disagree": 0, "too_close_to_tell": 2}, "on_each_pair's_order": {"agree": 1, "disagree": 0, "too_close_to_tell": 2}, "mean_difference": 0.0, "mean_absolute_difference_as_percent_of_the_mean_size": 8.0, "mean_absolute_difference_in_changes_between_members_as_percent_of_their_mean_size": null}, "HISS against r²SCAN": {"on_each_member's_sign": {"agree": 1, "disagree": 0, "too_close_to_tell": 2}, "on_each_pair's_order": {"agree": 0, "disagree": 0, "too_close_to_tell": 3}, "mean_difference": -0.433, "mean_absolute_difference_as_percent_of_the_mean_size": 26.0, "mean_absolute_difference_in_changes_between_members_as_percent_of_their_mean_size": null}, "HSE06, relaxed against r²SCAN": {"on_each_member's_sign": {"agree": 1, "disagree": 0, "too_close_to_tell": 2}, "on_each_pair's_order": {"agree": 2, "disagree": 0, "too_close_to_tell": 1}, "mean_difference": 0.0667, "mean_absolute_difference_as_percent_of_the_mean_size": 8.0, "mean_absolute_difference_in_changes_between_members_as_percent_of_their_mean_size": null}}}]}